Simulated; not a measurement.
{"material": "amorphous Ni₅₆Si₂₃Mo₂₁", "nominal_atomic_percent": {"Mo": 21.0, "Ni": 56.0, "Si": 23.0}, "how_its_cells_were_made": "The learned potential PET-MAD-S 1.6 cooled 6 melts of about 100 atoms (starting temperature 2100 to 2300 K) at 23 to 26 K/ps, with its pressure corrected to DFT's, to 45% of their starting temperature, and then to 300 K in a few ps. VASP, in r²SCAN at one k-point, without spin, then relaxed each glass's atoms and volume at 0 K. So fast a quench leaves more disorder than a real glass has, and the composition may really crystallise or unmix.", "cell": "Number 4 of 6. One cell's values scatter about the glass's.", "atoms_in_the_cell": {"Mo": 21, "Ni": 56, "Si": 23}, "structure": {"method": "A learned potential's quench, relaxed in r²SCAN by VASP.", "cubic_cell_side_angstrom": 10.617, "positions_angstrom": {"Mo": [[4.07, 1.81, 0.57], [3.67, 3.31, 9.1], [9.53, 6.86, 1.14], [4.9, 4.78, 6.64], [10.56, 1.2, 1.31], [6.23, 3.0, 7.72], [9.6, 5.7, 9.32], [8.96, 10.13, 0.31], [3.15, 6.67, 8.13], [0.9, 7.61, 3.55], [5.43, 4.99, 3.67], [1.08, 5.7, 5.3], [0.58, 8.82, 0.85], [9.45, 9.45, 2.96], [6.7, 5.81, 1.28], [5.18, 7.82, 3.68], [1.78, 8.91, 8.7], [7.29, 4.42, 5.5], [6.55, 6.8, 5.61], [3.57, 2.22, 6.78], [6.35, 0.45, 0.7]], "Ni": [[5.45, 5.09, 9.3], [2.51, 3.93, 1.58], [1.76, 6.52, 1.5], [9.56, 1.31, 7.92], [9.13, 4.2, 1.02], [7.49, 7.0, 9.83], [3.23, 5.55, 10.35], [6.63, 9.71, 2.92], [0.99, 0.26, 6.86], [1.59, 2.37, 10.5], [1.87, 8.11, 6.17], [3.0, 9.04, 4.36], [7.39, 1.04, 9.0], [7.76, 7.32, 3.25], [5.47, 2.57, 5.07], [0.18, 5.08, 2.74], [10.04, 3.08, 9.64], [8.28, 7.76, 7.51], [3.37, 10.32, 6.77], [5.75, 7.18, 7.88], [3.11, 8.09, 10.6], [4.95, 10.31, 4.82], [1.39, 10.25, 2.82], [6.54, 9.23, 9.56], [6.02, 2.71, 10.13], [6.53, 9.39, 6.9], [4.24, 2.76, 2.95], [9.53, 7.95, 5.26], [0.63, 6.66, 7.63], [4.33, 8.97, 8.48], [2.45, 0.99, 4.66], [4.2, 6.44, 1.77], [2.23, 10.58, 0.51], [3.58, 6.42, 5.26], [9.21, 5.77, 6.5], [1.21, 3.06, 3.58], [7.73, 2.65, 3.98], [9.17, 10.28, 6.08], [8.21, 0.99, 2.38], [1.11, 6.83, 9.94], [4.06, 10.55, 2.49], [1.2, 2.42, 8.03], [3.24, 3.9, 4.84], [6.65, 3.13, 1.8], [2.4, 4.46, 6.99], [8.05, 4.82, 3.03], [1.45, 4.61, 9.1], [7.21, 0.55, 4.93], [8.64, 3.59, 7.66], [0.38, 0.27, 9.47], [4.95, 0.81, 8.77], [9.89, 8.29, 9.36], [5.27, 8.57, 1.22], [7.64, 4.33, 9.86], [9.84, 3.74, 5.08], [10.14, 1.19, 4.29]], "Si": [[2.94, 8.5, 2.18], [8.52, 9.87, 8.34], [4.76, 4.24, 0.94], [7.32, 5.55, 7.89], [1.19, 2.55, 5.75], [9.62, 3.0, 2.86], [0.64, 9.8, 4.9], [0.09, 4.3, 7.33], [2.32, 1.61, 2.33], [2.65, 5.45, 3.29], [4.4, 8.33, 6.21], [10.45, 8.75, 7.16], [2.64, 0.8, 8.86], [8.52, 1.97, 6.05], [0.63, 4.66, 0.52], [7.48, 8.37, 1.22], [8.26, 2.19, 0.21], [5.71, 0.81, 6.64], [9.39, 6.03, 4.22], [4.28, 10.02, 10.46], [5.08, 7.15, 10.08], [7.56, 8.99, 4.87], [5.92, 1.29, 3.16]]}}, "density": {"method": "The volume that VASP's r²SCAN gave after the learned potential's quench.", "known_error": "Against 31 measured amorphous metals it was 3% high on average, and its root-mean-square error in a change was 9%.", "g_per_cm3": 8.25}, "resistivity": {"method": "Calculated by the Kubo–Greenwood formula, in r²SCAN without spin, by our plane-wave PAW DFT code, at 500 eV on a shifted 3×3×3 mesh. The formula's delta function is broadened to a half-width of 0.1 eV at 1/e of its height. The conductivity is averaged over the axes. The structure is VASP's relaxed one, with no thermal motion, so the temperature enters only by the Fermi function. Spin–orbit coupling, localisation beyond the cell, and a real sample's impurities, voids and surfaces are left out.", "known_error": "It narrowly missed our bar on 93 measured amorphous metals with under 40% of Mn, Fe and Co. It was about 10% low on average, and the root-mean-square error of the logarithm was 26% (32% among films), against 53% for one constant. By a split made afterwards, the 71 that are based on transition metals give 21% against 28%, with 83% of clearly different pairs in the right order, where our bar is 85%. All ten that measure over 300 µΩ cm came out at 0.4 to 0.7 of that. Only one of the 93 held nitrogen, and none was a boride or phosphide of an early transition metal.", "at_300_k_microohm_cm": 167.0, "at_other_broadenings_microohm_cm": {"0.05 eV": 185.0, "0.2 eV": 157.0, "0.4 eV": 152.0}, "notes_on_the_results": {"cautions": ["Among the checked alloys that were calculated at 100 to 200 µΩ cm, one constant did as well as this method (22%), so a small difference from another such alloy may not be real."]}}, "density_of_states": {"method": "Our sums over the same levels, in r²SCAN without spin, by our plane-wave PAW DFT code, each broadened by exp(−x²/s²) with s = 0.15 eV, and counting both spins.", "known_error": "It wasn't checked against measurements. A measured Sommerfeld coefficient is larger than the bare one, by the electrons' coupling to vibrations and spins.", "at_the_fermi_level_per_ev_and_atom": 0.7}, "run_times": ["r²SCAN ground state and Kubo–Greenwood sums in our DFT code (100 atoms): 172 s on 16 vCPUs (AMD EPYC)."]}